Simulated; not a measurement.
{"formula": "CaMg6Si2", "space_group": "P4/mmm", "property": "orbital make-up of the electronic states", "method": {"name": "r²SCAN, with Löwdin's projections of the states", "program": "our DFT code", "known_error": "In our tests on 61 crystals, our DFT code and VASP agreed within 0.05 eV on a centre and 1 point on a share nine times in ten, but another choice of orbitals often changes a share by 10 to 60% of itself, and typically moves a centre by 0.1 eV, or by 0.3 for an early metal's d and 0.7 for a metal's p."}, "notes": ["Our DFT code projects the states on free atoms' orbitals, made orthogonal by Löwdin's method, and our own script averages over energy, so counts and shares are approximate.", "A shell's centre is the mean energy of the middle 80% of its filled states, over all its element's atoms, and its marks are the means around their 10% and 90% points. Its count includes its share of the bonds, so a formally empty shell has one too.", "Energies are from the Fermi level, and states are counted down to −17 eV. A shell may have gaps between its marks, so its centre is a mean and needn't be a level. Weight in a distant band can pull a mark far out, and the centre too.", "Densities of states are of both spins, and are converged to about 5%, except beside narrow peaks and in dips. Those at the Fermi level are averaged over about 0.1 eV, so beside a steep edge they take in its tail.", "The empty d shell of Ca is projected on for the shares, and not for the counts.", "The d shell of Ca is wide enough to take in part of the neighbours' states, so its weight at the Fermi level can be too high."], "caution": "Some of these results are doubtful; see the notes after them.", "structure": {"cell": {"a": 4.368, "c": 10.324}, "sites": [["Ca", "1a", 0, 0, 0], ["Mg", "1b", 0, 0, 0.5], ["Mg", "1d", 0.5, 0.5, 0.5], ["Mg", "4i", 0, 0.5, 0.2727], ["Si", "2h", 0.5, 0.5, 0.1159]], "relaxed_in": "r²SCAN", "starting_structure": "a calculated one from the Alexandria database"}, "values": {"filled_shells": {"Si 3p": {"electrons_per_atom": 4.0, "centre_eV": -2.76, "lower_mark_eV": -5.6, "upper_mark_eV": -0.9}}, "states_at_the_fermi_level_per_eV_per_atom": 0.37, "mean_states_per_eV_per_atom_in_ranges_from_the_fermi_level": {"−1.5 to 0 eV": 0.34, "−0.3 to 0 eV": 0.32, "0 to 0.3 eV": 0.39, "0 to 1.5 eV": 0.39}, "shares_at_the_fermi_level_percent": {"Si 3p": 23, "Ca 3d": 10, "the rest": 67}, "states_at_the_fermi_level_per_eV_per_atom_of_its_element": {"Ca 3d": 0.32, "Si 3p": 0.39}}, "ground_state": {"method": "r²SCAN", "program": "our DFT code", "energy_above_hull_meV_per_atom": 66, "magnetic_order": "none"}, "notes_on_the_results": {"notes": ["Within 1.5 eV of the Fermi level the density of states, per eV and atom and averaged over about 0.1 eV, is highest (0.50) at +1.30 eV. Within 1.5 eV of the Fermi level it is lowest (0.27) at +0.60 eV.", "The rest of the states lies in shells that aren't named, such as most elements' outer s, or in no orbital, as between the atoms. At the Fermi level it is so large that the named shells are a poor description. Most metals' empty p shells aren't projected on, so their neighbours' counts and shares take in part of that weight."]}, "run_times": {"this_property": ["Our DFT code, r²SCAN single point with density of states, 2 runs (9 atoms, 256 k-points, 1,575-point k-mesh for the density of states): 7 to 9 s each on 16 vCPUs (AMD EPYC).", "Of these, the runs added for the analysis of the shells (methods run: r²SCAN) used 2.4 vCPU-minutes.", "Of these, the runs added for the analysis of the Fermi level (methods run: r²SCAN) used 1.9 vCPU-minutes.", "A calculation may also rest on runs that weren't added for it."]}}